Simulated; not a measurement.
{"formula": "ZrV2", "space_group": "Fd-3m", "property": "sound speeds, the Debye temperature, and rough estimates of the thermal conductivity", "method": {"name": "Christoffel's equation for sound, starting from the crystal as relaxed in vdW-DF3-opt2", "program": "VASP 6.6.1", "run_in": "vdW-DF3-opt2", "by_quantity": ["Debye temperature, longitudinal speed of sound, transverse speed of sound: vdW-DF3-opt2, from the elastic constants"], "in_general": "The elastic constants, from strained cells in the ground state's own method, give the speeds and the Debye temperature. Cahill's model gives the conductivity of a glass, and Slack's formula a rough one for the crystal, with no scattering calculated and the anharmonicity guessed from Poisson's ratio. In our test on 51 measured crystals, with r²SCAN's elastic constants, Slack's was typically off by a factor of 2.6, either way. The ground state's own program gives the stresses. Our own scripts fit the elastic constants to them, and apply the published formulas."}, "structure": {"origin_choice": 2, "cell": {"a": 7.29}, "sites": [["Zr", "8a", 0.125, 0.125, 0.125], ["V", "16d", 0.5, 0.5, 0.5]], "relaxed_in": "vdW-DF3-opt2", "starting_structure": "a measured one from the Crystallography Open Database"}, "values": {"longitudinal_sound_speed_of_a_polycrystal_in_km/s": 4.99, "shear_sound_speed_of_a_polycrystal_in_km/s": 1.38, "Debye_mean_of_the_sound_speeds_in_km/s": 1.56, "highest_sound_speed_in_any_direction_in_km/s": 5.1, "lowest_sound_speed_in_any_direction_in_km/s": 1.21, "acoustic_impedance_of_a_polycrystal_in_MRayl": 33.0, "Debye_temperature_from_the_elastic_constants_in_K": 184, "least_lattice_thermal_conductivity_at_300_K_by_Cahill's_model_in_W/(m_K)": 0.61, "lattice_thermal_conductivity_at_300_K_by_Slack's_formula_in_W/(m_K)": null}, "notes_on_the_results": {"notes": ["Sound, from the elastic constants by VASP's vdW-DF3-opt2: in a polycrystal 4.99 km/s lengthwise and 1.38 in shear, from a bulk modulus of 148 GPa, a shear modulus of 12.6 GPa and a density of 6.62 g/cm³. Its acoustic impedance is 33.0 MRayl.", "The three waves' speeds in km/s are 5.10, 1.21 and 1.21 along a. Over all directions they range from 1.21 to 5.10.", "Debye temperature: 184 K, from a mean speed of 1.56 km/s, which is over the single crystal's directions and weights the slowest waves most.", "Cahill's model gives 0.61 W/(m K) at 300 K for the conductivity that its lattice would have as a glass, which is roughly the least that it could have.", "In vdW-DF3-opt2 it is a metal, whose electrons carry and scatter heat, so Slack's estimate is left out."]}, "run_times": {"this_calculation": ["The learned potential PET-OMat, finite-difference Hessian to precondition DFT's relaxation, 2 runs (6 atoms): 7 s each on 4 vCPUs (Intel Xeon).", "VASP, vdW-DF3-opt2 relaxation in a fixed cell for the elastic constants, 2 runs (6 atoms, 13×13×13 k-mesh, 3 steps): 5.0 to 12 min each on 16 vCPUs (AMD EPYC).", "Together these used 4.5 vCPU-hours."]}}